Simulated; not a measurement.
{"formula": "BaLaCuTeSe2", "space_group": "Cmcm", "property": "Seebeck coefficient against doping and temperature", "of": {"carriers": "holes"}, "method": {"name": "Boltzmann equation at a constant relaxation time, on r²SCAN's bands with spin–orbit coupling and without rVV10", "program": "The DFT code and BoltzTraP2 26.3.1", "known_error": "In our only tests with gaps over 1 eV in r²SCAN, on three oxides and TiCoSb, whose gaps reach 2.2 eV, it fell short of all 14 measured coefficients, typically by a third. Our checks add no k-points between the lines that a note describes, so a value can occasionally be off by several times what they show, above all where many bands cross near an edge, as in a supercell."}, "notes": ["Each mass is that of one parabolic band with as many holes and the same conductivity or Seebeck coefficient.", "The values without an axis are for grains of all orientations side by side.", "While one sign of carrier conducts, the coefficient depends on how the relaxation time changes with energy, and not on its length. The second set of values has scattering in proportion to the density of states, which in doped crystals missed measurements by more, nearly always falling short, and sometimes had the wrong sign.", "The highest power factor is sought among the dopings of 10¹⁷ to 10²¹ per cm³ that give the coefficient the carriers' own sign, and leave the Fermi level within 0.5 eV of the gap.", "Doping only moves the Fermi level in the static crystal's bands, which is crude at 10²¹ per cm³. Phonon drag and polarons are left out, and whether the crystal can be so doped or so heated isn't calculated.", "The remaining notes are on the crystal's structure and ground state.", "r²SCAN+rVV10 puts Cu's and Ag's filled d levels too high, so such a compound's gap is typically 0.6 to 1.1 eV too narrow, and can close."], "caution": "Some of these results are doubtful; see the notes after them.", "structure": {"cell": {"a": 4.337, "b": 14.332, "c": 11.715}, "sites": [["Ba", "4c", 0, 0.2323, 0.25], ["La", "4a", 0, 0, 0], ["Cu", "4c", 0, 0.5278, 0.25], ["Te", "4c", 0, 0.9188, 0.25], ["Se", "8f", 0, 0.3701, 0.5797]], "relaxed_in": "r²SCAN+rVV10", "starting_structure": "a calculated one from the Open Quantum Materials Database"}, "values": {"net_doping_per_cm3": [1e+18, 1e+19, 1e+20, 1e+21], "seebeck_coefficient_microvolt_per_K": {"300 K": [480, 287, 127, 38], "600 K": [596, 399, 214, 78], "900 K": [652, 467, 275, 117]}, "seebeck_coefficient_with_scattering_by_density_of_states_microvolt_per_K": {"300 K": [407, 214, 57, -4], "600 K": [510, 314, 131, 10], "900 K": [551, 379, 188, 36]}, "seebeck_coefficient_by_axis_microvolt_per_K": {"a": {"300 K": [478, 284, 123, 42], "600 K": [592, 396, 212, 86], "900 K": [655, 468, 277, 125]}, "b": {"300 K": [456, 262, 102, 53], "600 K": [582, 386, 209, 102], "900 K": [631, 475, 288, 145]}, "c": {"300 K": [493, 301, 143, 28], "600 K": [608, 411, 223, 57], "900 K": [650, 463, 268, 88]}}, "conductivity_over_relaxation_time_1e18_per_ohm_m_s": {"300 K": [0.038, 0.37, 3.1, 17], "600 K": [0.027, 0.27, 2.5, 16], "900 K": [0.021, 0.2, 1.9, 14]}, "conductivity_over_relaxation_time_by_axis_1e18_per_ohm_m_s": {"a": {"300 K": [0.079, 0.77, 6.4, 32], "600 K": [0.055, 0.55, 4.9, 30], "900 K": [0.041, 0.41, 3.8, 27]}, "b": {"300 K": [0.0086, 0.082, 0.58, 3.2], "600 K": [0.0052, 0.051, 0.44, 2.9], "900 K": [0.0039, 0.038, 0.35, 2.7]}, "c": {"300 K": [0.027, 0.27, 2.4, 16], "600 K": [0.022, 0.22, 2.1, 13], "900 K": [0.017, 0.17, 1.6, 11]}}, "undoped_seebeck_coefficient_microvolt_per_K": {"600 K": -223, "900 K": -249}, "undoped_seebeck_coefficient_with_scattering_by_density_of_states_microvolt_per_K": {"600 K": -525, "900 K": -483}, "undoped_seebeck_coefficient_by_axis_microvolt_per_K": {"a": {"600 K": -125, "900 K": -182}, "b": {"600 K": -769, "900 K": -599}, "c": {"600 K": -149, "900 K": -191}}, "undoped_conductivity_over_relaxation_time_1e18_per_ohm_m_s": {"600 K": 4.4e-05, "900 K": 0.0038}, "undoped_conductivity_over_relaxation_time_by_axis_1e18_per_ohm_m_s": {"a": {"600 K": 7.9e-05, "900 K": 0.0067}, "b": {"600 K": 1.9e-05, "900 K": 0.0017}, "c": {"600 K": 3.2e-05, "900 K": 0.0028}}, "undoped_carriers_of_each_sign_per_cm3": {"600 K": 630000000000000.0, "900 K": 6.2e+16}, "fermi_level_below_the_valence_band_top_eV": {"300 K": [-0.08, -0.02, 0.07, 0.24], "600 K": [-0.23, -0.11, 0.02, 0.22], "900 K": [-0.41, -0.23, -0.05, 0.19]}, "conductivity_mass_in_electron_masses": {"300 K": [0.74, 0.75, 0.9, 1.6], "600 K": [1.0, 1.0, 1.1, 1.8], "900 K": [1.4, 1.4, 1.5, 2.1]}, "seebeck_mass_in_electron_masses": {"300 K": [0.9, 0.92, 1.0, 1.3], "600 K": [1.1, 1.1, 1.2, 1.4], "900 K": [1.3, 1.3, 1.3, 1.4]}, "highest_power_factor_over_relaxation_time_1e10_W_per_m_K2_s": {"300 K": 5.1, "600 K": 13, "900 K": 20}, "doping_at_that_power_factor_per_cm3": {"300 K": 1e+20, "600 K": 3e+20, "900 K": 5e+20}, "seebeck_coefficient_at_that_power_factor_microvolt_per_K": {"300 K": 121, "600 K": 150, "900 K": 160}, "gap_of_these_bands_eV": 1.19}, "ground_state": {"method": "r²SCAN+rVV10", "program": "dft", "energy_above_hull_meV_per_atom": 27, "magnetic_order": "none"}, "notes_on_the_results": {"notes": ["The undoped crystal's own electrons and holes change the coefficient by 10 μV/K or more up to 10¹⁸ per cm³ at 900 K, and the second set's often at heavier doping and lower temperature too. Those values hang on the gap, and on giving electrons and holes the same relaxation time. r²SCAN usually makes a gap too narrow. HSE06 gives these bands a gap of 1.56 eV.", "The bands have a gap of 1.19 eV, against a gap of 1.27 eV without spin–orbit coupling. r²SCAN puts empty f bands too low and filled ones too high, so these results would be unreliable if the narrow f bands of La lay near a band edge, which this calculation doesn't tell.", "Within 0.3 eV of their top, the valence bands have maxima at Γ (one valley) and at Γ (one valley, 0.16 eV lower).", "The sums count the calculated bands' states within 1.2 eV of the band edges, with BoltzTraP2's limit on the Fermi function's argument (fd._FD_XMAX) set to 60. For the second set, our script finds the mean squared velocity at each energy in bins of 0.005 meV, on up to eight randomly shifted k-meshes.", "BoltzTraP2 interpolated the bands from 540 k-points that symmetry leaves distinct, and misses further points near the edges by about 1 meV. The crystal's lattice planes lie up to 11.7 Å apart, so each k-point near a band edge was put on a line of 16 across the zone, at right angles to those planes. As a check, the sums were repeated with lines of half as many, and with a Fourier series that is smoother from one line to the next, each time with other random shifts. That changes the given tables of Seebeck coefficients and conductivities by 3% or less, with a coefficient's size taken as at least 86 μV/K and at most 500.", "The undoped values hang on the gap, and the coefficient above all on the assumption that electrons and holes have the same relaxation time. At 600 and 900 K they hold only for a perfect crystal, since a real one's defects can outnumber so few carriers. At 300 K so few carriers cross the gap that they aren't given."]}, "run_times": {"this_property": ["r²SCAN single point, 2 runs (12 atoms): 10 s (24 k-points) and 23 s (108 k-points) on 4 vCPUs (AMD EPYC).", "r²SCAN single point with band energies (12 atoms, 24 k-points, bands at 57 k-points): 13 s on 16 vCPUs (AMD EPYC).", "r²SCAN single point with band energies (12 atoms, 24 k-points, bands at 8 k-points): 13 s on 4 vCPUs (AMD EPYC).", "r²SCAN+SOC single point with band energies, 3 runs (12 atoms, 24 k-points): from 36 s (bands at 72 k-points) to 69 s (bands at 61 k-points) on 16 vCPUs, summing to 2.5 min.", "r²SCAN+SOC single point with band energies, 2 runs (12 atoms, 24 k-points): 2.3 min (bands at 206 k-points) and 2.5 min (bands at 205 k-points) on 16 vCPUs (Intel Xeon).", "BoltzTraP2, band interpolation and Boltzmann transport, 3 runs (12 atoms, 11 bands): from 10 s (284 irreducible k-points) to 13 s (540 irreducible k-points) on 4 vCPUs (AMD EPYC), summing to 36 s.", "BoltzTraP2, band interpolation and search for valleys (12 atoms, 11 bands, 135 irreducible k-points): 2 s on 4 vCPUs (AMD EPYC).", "Together these used 2.1 vCPU-hours."]}}